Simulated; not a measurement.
{"formula": "CuC3NH4I", "space_group": "P-1", "property": "point defect", "of": {"defect": "I vacancy"}, "method": {"name": "r²SCAN+rVV10 supercell at one k-point, searched from several starting structures in PBEsol, corrected for its size, and set against HSE06's band edges", "program": "VASP 6.6.1, with our DFT code for the band edges and the permittivity, and pydefect 0.10.1 for the correction", "known_error": "Seven anion vacancies' levels were 0.6 eV from measured ones on average; formation energies were 0.5 eV off for Schottky and Frenkel pairs, nearly all in halides, and a like calculation of neutral oxygen vacancies was 0.8 eV off."}, "notes": ["Charges from +3 to −1 were calculated, in a supercell of 100 atoms whose images lie 10.3 Å apart. There, at one mean-value k-point, away from Γ, VASP relaxed eleven defect structures with PBEsol, and then, with r²SCAN+rVV10, the best at each charge that the defect held. A relaxation stops, often at its first step in the second functional, once it is predicted to gain under 4 meV more in the first or 8 meV in the second, and that gain is counted. One that runs out of steps may have up to 50 meV left. The size correction (after Kumagai and Oba) uses a static permittivity of 4.2 to 5.9 by axis.", "Only the nearest neighbours are listed, so longer bonds may be left out.", "The remaining notes are on the crystal's structure and ground state.", "Another structure of this formula may hold other molecules, as an isomer does, and then isn't a form of the same compound.", "r²SCAN binds monovalent Cu in halides too weakly against divalent Cu and the metal, by 0.3 to 0.5 eV for each Cu atom in our tests against measurement. So it makes the real CuCl, CuBr and CuI unstable, and halides with less Cu too stable.", "r²SCAN+rVV10 puts Cu's and Ag's filled d levels too high, so such a compound's gap is typically 0.6 to 1.1 eV too narrow, and can close."], "caution": "Some of these results are doubtful; see the notes after them.", "structure": {"cell": {"a": 4.204, "b": 7.983, "c": 8.173, "alpha": 111.43, "beta": 102.87, "gamma": 93.07}, "sites": [["N", "2i", 0.1155, 0.1502, 0.1651], ["H", "2i", 0.1502, -0.0078, 0.7299], ["H", "2i", 0.2705, 0.4176, 0.032], ["H", "2i", 0.3819, 0.6455, 0.8532], ["H", "2i", 0.5077, 0.2731, 0.9037], ["Cu", "2i", 0.2769, 0.3587, 0.404], ["C", "2i", 0.0817, 0.9958, 0.8513], ["C", "2i", 0.1998, 0.1461, 0.0137], ["C", "2i", 0.4131, 0.3055, 0.0239], ["I", "2i", 0.1716, 0.6832, 0.407]], "relaxed_in": "r²SCAN+rVV10", "starting_structure": "a measured one from the Crystallography Open Database"}, "values": {"host_band_gap_eV": 2.03, "stable_charges": [1, -1], "further_charges_may_be_stable": true, "transition_levels": [{"charges": "+1/-1", "above_valence_band_eV": 1.65, "below_conduction_band_eV": 0.38}], "formation_energy_with_fermi_level_at_valence_band_top_eV": {"+1": 0.18, "0": 1.89, "-1": 3.48}, "formation_energy_with_fermi_level_in_mid_gap_eV": 1.19, "growth_for_these_energies": {"chemical_potentials_from_elements_at_0_K_eV": {"I": -1.06}, "in_equilibrium_with": ["the phases into which the crystal would decompose, in its place", "elemental C", "I₂ gas at 1000 K and 1 bar", "solid NH₄I from the Materials Project", "solid CH₄ from the Materials Project"]}, "opposite_growth": {"chemical_potentials_from_elements_at_0_K_eV": {"I": -0.68}, "in_equilibrium_with": ["the phases into which the crystal would decompose, in its place", "elemental C", "N₂ gas at 1000 K and 1 bar", "solid NH₄I from the Materials Project", "solid CH₄ from the Materials Project"], "adds_to_formation_energy_eV": 0.38}, "capture_of_a_carrier": {"charge_before": -1, "captures": "hole", "zero_phonon_line_eV": 1.59, "relaxation_energy_eV": 0.33, "mean_phonon_energy_meV": 37, "huang_rhys_factor": null, "classical_barrier_to_nonradiative_capture_eV": 1.19, "emission_peak_if_radiative_eV": 1.26, "emission_width_at_300_K_eV": 0.33}}, "ground_state": {"method": "r²SCAN+rVV10", "program": "our DFT code", "energy_above_hull_meV_per_atom": 189, "magnetic_order": "none"}, "notes_on_the_results": {"notes": ["Aligned by the mean electrostatic potential, HSE06's valence-band top lies 0.64 eV below r²SCAN+rVV10's, and its conduction-band bottom 0.26 eV above r²SCAN+rVV10's, whose gap is 1.12 eV with the supercell's settings. These values leave out spin–orbit coupling, which narrows the ground state's gap by 0.06 eV. Unless it is said below, a deep level stays put while those edges move, so its depth changes by that edge's shift.", "The level (+1/−1) takes more than one electron at once, but there the charge 0 lies 0.06 eV higher, so near that a negative U isn't shown.", "At a charge of +1, one Cu atom nearby moves 1.3 Å away from the site, and then has 1 N at 1.99 Å and 1 H at 2.37 Å, while one other Cu atom moves 0.7 Å away from the site. At a charge of −1, one Cu atom nearby moves 1.3 Å, and then has 1 N at 2.00 Å and 2 Cu at 2.38 to 2.42 Å.", "By these energies the crystal can't form from H₂, I₂ and N₂ at 1000 K and 1 bar (−0.71 eV for H, −1.06 eV for I and −1.03 eV for N), so, of the growths that its competing phases allow, the one that needs the least of those gases is taken, whether or not it is the best. These energies put the crystal 189 meV per atom above its competing phases of other formulas, so it is taken as level with them, which narrows the chemical potentials' range or fixes them.", "At a charge of −1 the defect can capture a hole from the valence-band top, which frees 1.59 eV. The atoms then move, by 4.6 amu^½ Å in mass-weighted distance, and give 0.33 eV to phonons, so the emission peaks at 1.26 eV. Of that relaxation, 0.06 eV is the correction for the cell's size, mostly for the ions' polarisation beyond it. The motion and its forces are only those within the cell. By the forces that set off that motion, the phonons' mean energy is 37 meV, and so the Huang–Rhys factor is 9.0. That makes the band 0.26 eV wide at half its height in the cold, and 0.33 eV at 300 K. The two states' parabolas cross 1.2 eV up, which is the classical barrier to capture without light. Any error in HSE06's gap passes into these energies. This capture is at the level (0/−1), 1.59 eV above the valence-band top and 0.44 eV below the conduction-band bottom. That isn't among the levels above, since the state at a charge of 0 misses being stable by 0.06 eV where it comes nearest. In that state, with one unpaired electron and 70% of the atoms' spin on three Cu and two I, one Cu atom nearby moves 1.5 Å, and then has 1 N at 1.99 Å and 1 H at 2.37 Å. Stiff modes rule the phonons' mean energy, and far softer ones the atoms' motion, so that Huang–Rhys factor can't be trusted. In our tests in GaN, this method's emission peaks were 0.15 to 0.9 eV too low.", "No growth is in equilibrium with so unstable a crystal. Its own atoms' chemical potentials are on average 0.19 eV higher than those that are used, and one element's may be many times that, which would shift the formation energies, but not the levels.", "The remaining notes are on the crystal's structure and ground state.", "Its volume ends 6% smaller than in the measured structure from which it began. The calculation leaves out thermal and zero-point expansion.", "Another structure of this formula, a measured one (COD 7217320) in space group Pcca, lies 5 meV per atom below the crystal."]}, "run_times": {"this_property": ["Our DFT code, r²SCAN single point (20 atoms, 48 k-points): 27 s on 4 vCPUs (Intel Xeon).", "Our DFT code, r²SCAN single point (20 atoms, 168 k-points): 22 s on 16 vCPUs (Intel Xeon).", "Our DFT code, r²SCAN single point with band energies, 4 runs (20 atoms): from 8 s (48 k-points, bands at 30 k-points) to 12 s (48 k-points, bands at 170 k-points) on 16 vCPUs (Intel Xeon), summing to 41 s.", "Our DFT code, HSE06 single point with band energies (20 atoms, 72 k-points, bands at 6 k-points): 5.3 min on 16 vCPUs (Intel Xeon).", "Our DFT code, r²SCAN DFPT Γ-point phonons, permittivity and Born charges with their ground state (20 atoms, 112 k-points, further k-points of its own for the field's response): 2.0 min on 16 vCPUs (Intel Xeon).", "pydefect, finite-size charge corrections, 11 runs: 2 to 3 s each on 4 vCPUs (AMD EPYC), summing to 23 s.", "Its runs, timed or not, include those on the perfect crystal, and any on an element, but not those behind its hull of competing phases."]}}